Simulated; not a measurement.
{"formula": "MgCO3", "space_group": "R-3c", "property": "relaxed structure and ground state", "method": {"name": "r²SCAN", "program": "ABINIT 10.8.3", "in_general": "The crystal is relaxed with density functional theory in ABINIT, a plane-wave PAW code, using r²SCAN, a meta-GGA functional, with spin. DFT starts from a learned potential's guess (PET-MAD or PET-OMat) where that lies near the starting structure, and from the starting structure too where the guess goes far. A few collinear magnetic orders are tried wherever a moment survives, and the relaxation keeps the starting symmetry unless such an order lowers it. All this is at 0 K, for perfectly ordered crystals, without zero-point energy, spin–orbit coupling, a Hubbard U or long-range dispersion forces. ABINIT's PAW files are the JTH set, which was made with PBE.", "caveats": ["With this program's PAW files, the formation energies of some oxides, nitrides and fluorides lay 0.04 to 0.07 eV per atom from another program's in tests."]}, "structure": {"cell": {"a": 4.641, "c": 14.977}, "sites": [["Mg", "6b", 0, 0, 0], ["C", "6a", 0, 0, 0.25], ["O", "18e", 0.2768, 0, 0.25]], "relaxed_in": "r²SCAN", "starting_structure": "a measured one from the Crystallography Open Database", "before_relaxation": {"space_group": "R-3c", "cell": {"a": 4.635, "c": 15.019}, "sites": [["Mg", "6b", 0, 0, 0], ["C", "6a", 0, 0, 0.25], ["O", "18e", 0.2778, 0, 0.25]]}}, "values": {"volume_Å3_per_atom": 9.31, "density_g_per_cm3": 3.01, "formation_energy_eV_per_atom": -2.204, "band_gap_eV": 5.79, "least_direct_gap_eV": 6.4, "magnetic_order": "none"}, "measured": ["Measured at 297 K: a = 4.635 Å and c = 15.019 Å (Markgraf and Reeder, American Mineralogist 70, 590, 1985; COD 9000971). The relaxed volume is the same. In the measured cell, the relaxed fractional coordinates put every atom within 0.01 Å of its measured place."], "notes_on_the_results": {"notes": ["Relaxed MgCO₃: space group R-3c, 10 atoms in the primitive cell, 9.31 Å³ per atom, 3.01 g/cm³", "Neighbours: Mg has 6 O at 2.10 Å [MgO₆ octahedron]. C has 3 O at 1.28 Å. O has 1 C at 1.28 Å and 2 Mg at 2.10 Å. The shortest Mg–Mg distance is 3.66 Å.", "Formation energy: −2.204 eV per atom, from hcp Mg (space group P6_3/mmc), graphite (space group P6_3/mmc) and O₂ molecules.", "Magnetism: no moments survive from a start with parallel spins.", "Band gap (r²SCAN): 5.79 eV, indirect, from a point near k = (0.31, 0.31, 0) to a point near k = (0, 0, 1). The least direct gap is 6.40 eV, at a point near k = (0.02, 0.02, 0.67). Here k is in the reciprocal axes of the conventional cell."]}, "run_times": {"this_calculation": ["ABINIT, r²SCAN single point, 2 runs (10 atoms): 83 s (4×4×4 k-mesh, spin-polarised, light settings) and 86 s (245 k-points) on 16 vCPUs (AMD EPYC).", "The learned potential PET-OMat, finite-difference Hessian to precondition DFT's relaxation (10 atoms): 9 s on 4 vCPUs (AMD EPYC).", "ABINIT, r²SCAN relaxation (10 atoms, 4×4×4 k-mesh, 2 steps): 89 s on 16 vCPUs (AMD EPYC).", "ABINIT, r²SCAN single point with band energies (10 atoms, 100 k-points, bands at 132 k-points): 2.0 min on 16 vCPUs (AMD EPYC).", "Together these used 1.7 vCPU-hours."]}}